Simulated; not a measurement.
{"formula": "CaZnGe", "space_group": "P6_3/mmc", "property": "Seebeck coefficient against doping and temperature", "of": {"carriers": "holes"}, "method": {"name": "Boltzmann equation at a constant relaxation time, on HSE06's bands with spin–orbit coupling, as our own script fitted them to its levels and r²SCAN's", "program": "The DFT code and BoltzTraP2 26.3.1", "known_error": "In our tests on five undoped semimetals at 300 K, it had the wrong sign in two, and missed the measured coefficients by 8 to 79 μV/K, while it gave another, Fe₂VAl, a false gap of about 1 eV. In later tests with the DFT code on ScAs and WSi₂, whose bands overlap by over 1 eV, it had the right signs, and missed their small coefficients by up to 7 μV/K. Our only test on a doped crystal whose bands overlap by over 0.1 eV in r²SCAN was Cu₃SbSe₄, which is really a semiconductor, and there it missed measured coefficients by up to 370 μV/K. Our checks add no k-points between the lines that a note describes, so a value can occasionally be off by several times what they show, above all where many bands cross near an edge, as in a supercell."}, "notes": ["Each mass is that of one parabolic band with as many holes and the same conductivity or Seebeck coefficient. Those are of the holes alone, and count the undoped crystal's own among them.", "The values without an axis are for grains of all orientations side by side.", "While one sign of carrier conducts, the coefficient depends on how the relaxation time changes with energy, and not on its length. The second set of values has scattering in proportion to the density of states, which in doped crystals missed measurements by more, nearly always falling short, and sometimes had the wrong sign. Among undoped semimetals it had the measured sign in CoSi, NbP, NbAs, TaAs and ScAs, but on r²SCAN's bands not in Fe₂VAl.", "Doping only moves the Fermi level in the static crystal's bands, which is crude at 10²¹ per cm³. Phonon drag and polarons are left out, and whether the crystal can be so doped or so heated isn't calculated."], "caution": "Some of these results are doubtful; see the notes after them.", "values": {"net_doping_per_cm3": [1e+18, 1e+19, 1e+20, 1e+21], "seebeck_coefficient_microvolt_per_K": {"300 K": [-32, -26, 34, null], "600 K": [-33, -27, 27, null], "900 K": [-29, -25, 15, null]}, "seebeck_coefficient_with_scattering_by_density_of_states_microvolt_per_K": {"300 K": [90, 86, 28, null], "600 K": [71, 69, 46, null], "900 K": [64, 63, 51, null]}, "seebeck_coefficient_by_axis_microvolt_per_K": {"a": {"300 K": [6, 10, 39, null], "600 K": [11, 15, 48, null], "900 K": [15, 18, 45, null]}, "c": {"300 K": [-148, -144, -5, null], "600 K": [-180, -176, -98, null], "900 K": [-187, -185, -141, null]}}, "conductivity_over_relaxation_time_1e18_per_ohm_m_s": {"300 K": [12, 12, 14, null], "600 K": [18, 18, 19, null], "900 K": [25, 25, 26, null]}, "conductivity_over_relaxation_time_by_axis_1e18_per_ohm_m_s": {"a": {"300 K": [14, 14, 19, null], "600 K": [20, 20, 24, null], "900 K": [29, 29, 32, null]}, "c": {"300 K": [8.7, 8.1, 4.9, null], "600 K": [12, 12, 8.2, null], "900 K": [16, 16, 13, null]}}, "undoped_seebeck_coefficient_microvolt_per_K": {"300 K": -32, "600 K": -34, "900 K": -30}, "undoped_seebeck_coefficient_with_scattering_by_density_of_states_microvolt_per_K": {"300 K": 91, "600 K": 71, "900 K": 64}, "undoped_seebeck_coefficient_by_axis_microvolt_per_K": {"a": {"300 K": 5, "600 K": 10, "900 K": 15}, "c": {"300 K": -148, "600 K": -180, "900 K": -188}}, "undoped_conductivity_over_relaxation_time_1e18_per_ohm_m_s": {"300 K": 12, "600 K": 18, "900 K": 25}, "undoped_conductivity_over_relaxation_time_by_axis_1e18_per_ohm_m_s": {"a": {"300 K": 14, "600 K": 20, "900 K": 29}, "c": {"300 K": 8.8, "600 K": 12, "900 K": 16}}, "undoped_carriers_of_each_sign_per_cm3": {"300 K": 6e+19, "600 K": 9.2e+19, "900 K": 1.4e+20}, "fermi_level_below_the_valence_band_top_eV": {"300 K": [0.26, 0.27, 0.34, null], "600 K": [0.31, 0.31, 0.36, null], "900 K": [0.35, 0.36, 0.4, null]}, "conductivity_mass_in_electron_masses": {"300 K": [0.2, 0.2, 0.21, null], "600 K": [0.21, 0.21, 0.22, null], "900 K": [0.23, 0.23, 0.23, null]}, "seebeck_mass_in_electron_masses": {"300 K": [0.29, 0.29, 0.32, null], "600 K": [0.31, 0.31, 0.33, null], "900 K": [0.34, 0.34, 0.35, null]}, "highest_power_factor_over_relaxation_time_1e10_W_per_m_K2_s": {"300 K": 2.4, "600 K": 8.1, "900 K": 14}, "doping_at_that_power_factor_per_cm3": {"300 K": 2e+20, "600 K": 3e+20, "900 K": 5e+20}, "seebeck_coefficient_at_that_power_factor_microvolt_per_K": {"300 K": 33, "600 K": 47, "900 K": 54}, "overlap_of_these_bands_eV": 0.26}, "structure": {"cell": {"a": 4.256, "c": 8.267}, "sites": [["Ca", "2a", 0, 0, 0], ["Zn", "2c", "1/3", "2/3", 0.25], ["Ge", "2d", "1/3", "2/3", 0.75]], "relaxed_in": "r²SCAN", "starting_structure": "a calculated one from the Materials Project"}, "ground_state": {"method": "r²SCAN", "program": "dft", "energy_above_hull_meV_per_atom": 0, "magnetic_order": "none"}, "notes_on_the_results": {"notes": ["The bands are r²SCAN's, corrected by a fit to HSE06's own levels at 40 k-points. Near the edges the fit misses a point that is left out of it by about 4 meV, on average.", "The bands have an overlap of 0.26 eV, against an overlap of 0.42 eV in r²SCAN with spin–orbit coupling. A narrow gap or an overlap can change much with the method, and these results with it.", "Within 0.3 eV of their top, the valence bands have maxima at Γ (one valley) and at Γ (one valley, 0.18 eV lower).", "The sums count the calculated bands' states within 1.2 eV of the band edges, with BoltzTraP2's limit on the Fermi function's argument (fd._FD_XMAX) set to 60. For the second set, our script finds the mean squared velocity at each energy in bins of 0.005 meV, on up to eight randomly shifted k-meshes.", "BoltzTraP2 interpolated the bands from 3,289 k-points that symmetry leaves distinct, and misses further points near the edges by about 2 meV. The crystal's lattice planes lie up to 8.3 Å apart, so each k-point near a band edge was put on a line of 20 across the zone, at right angles to those planes. As a check, the sums were repeated with lines of half as many, and with a Fourier series that is smoother from one line to the next, and on a coarser mesh of the interpolated bands, each time with other random shifts. That changes the given tables of Seebeck coefficients and conductivities by 3% or less, with a coefficient's size taken as at least 86 μV/K and at most 500.", "If the real crystal has a gap, even HSE06 may leave it too narrow or closed, since the structure was relaxed without one, which can move the bonds that set it.", "The undoped crystal's own electrons and holes change the coefficient by 10 μV/K or more up to 10¹⁹ per cm³ at 300 K, up to 10²⁰ at 600 K and up to 10²⁰ at 900 K, and the second set's often at heavier doping and lower temperature too. Those values, of which some even have their sign reversed, hang on the overlap, and on giving electrons and holes the same relaxation time.", "The undoped values hang on the overlap, and the coefficient above all on the assumption that electrons and holes have the same relaxation time. At 300, 600 and 900 K the two sets disagree even in its sign, so the bands alone don't settle it.", "A null Seebeck coefficient at one doping is where the Fermi level would lie over 0.5 eV beyond the overlap, which wasn't calculated.", "The highest power factor is sought among the dopings of 10¹⁷ to 10²¹ per cm³ that give the coefficient the carriers' own sign, and leave the Fermi level within 0.5 eV of the overlap. At 300, 600 and 900 K its coefficient is under 100 μV/K in size, so the carriers' own conduction of heat would leave a poor thermoelectric.", "The remaining notes are on the crystal's structure and ground state.", "Learned potentials relaxed some other structures of this formula and put them higher, and DFT didn't calculate them, so one may still be lower."]}, "run_times": {"this_property": ["r²SCAN+SOC single point with band energies, 26 runs (6 atoms, 500 k-points): from 6 s (bands at 8 k-points) to 56 s (bands at 176 k-points) on 16 vCPUs, summing to 12 min.", "Gaussian-process model of a hybrid's correction to the bands, 3 runs: 2 s each on 4 vCPUs (Intel Xeon), summing to 6 s.", "HSE06+SOC single point with band energies, 2 runs (6 atoms, 75 k-points, light settings): 3.6 min (bands at 12 k-points) and 6.4 min (bands at 18 k-points) on 16 vCPUs (AMD EPYC).", "BoltzTraP2, band interpolation and Boltzmann transport, 2 runs (6 atoms, 7 bands, 3,289 irreducible k-points): 2.9 to 6.5 min each on 4 vCPUs.", "BoltzTraP2, band interpolation and Boltzmann transport, 2 runs (6 atoms, 7 bands): 3.3 min (3,289 irreducible k-points) and 3.6 min (2,724 irreducible k-points) on 16 vCPUs (AMD EPYC).", "BoltzTraP2, band interpolation and search for valleys (6 atoms, 7 bands, 654 irreducible k-points): 57 s on 4 vCPUs (AMD EPYC).", "Together these used 8.3 vCPU-hours."]}}